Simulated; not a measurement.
{"formula": "Sc3C2", "space_group": "R-3m", "property": "phonon-limited electrical resistivity", "method": {"name": "An attempt at harmonic phonons and their coupling to the electrons by linear response in r²SCAN, without spin–orbit coupling, and then at the Boltzmann equation, whose result our own script scales to the converged plasma energy", "program": "dft", "known_error": "In our tests, several metals that have been made had an imaginary phonon in PBEsol, and of the 48 that didn't, three had one in r²SCAN."}, "notes": ["The second relaxation and the linear response have no dispersion forces."], "caution": "Some of these results are doubtful; see the notes after them.", "values": {"resistivity_300K_microohm_cm": null}, "structure": {"cell": {"a": 3.355, "c": 25.657}, "sites": [["Sc", "3a", 0, 0, 0], ["Sc", "6c", 0, 0, 0.2368], ["C", "6c", 0, 0, 0.3899]], "relaxed_in": "r²SCAN+rVV10", "starting_structure": "a calculated one, made by putting other elements into a structure from the Materials Project or the Crystallography Open Database and relaxing it with the learned potential PET-OMat"}, "ground_state": {"method": "r²SCAN+rVV10", "program": "dft", "energy_above_hull_meV_per_atom": 52, "magnetic_order": "none"}, "notes_on_the_results": {"notes": ["No value is given. Its phonons are real at the calculated wavevectors but come out imaginary between them, as they do in a crystal that is nearly unstable, or on a mesh that is too coarse. One such is 0.3i meV, which may be a real instability or the interpolation's fault. There were 5 runs, in which the phonons' mesh, the k-points and the Fermi surface's mesh stood for supercells of the following widths. At 12, 35 and 116 Å, some phonons came out imaginary between the calculated wavevectors, and λ was 0.17. At 13, 39 and 130 Å, some phonons came out imaginary between the calculated wavevectors, and λ was 0.18. At 16, 32 and 129 Å, the softest phonons depended much on their interpolation, and λ was 0.18. At 18, 35 and 142 Å, some phonons came out imaginary between the calculated wavevectors, and λ was 0.18. At 21, 42 and 127 Å, some phonons came out imaginary between the calculated wavevectors. No larger mesh was tried, by our limits on a calculation's memory and time. The last run that gave numbers is the one at 18, 35 and 142 Å.", "The run's numbers follow all the same. They may be far off.", "The DFT code relaxed the crystal again in r²SCAN, where its volume is 1.0% larger. Linear response gave its harmonic phonons and their coupling to the electrons, on a mesh that stands for a supercell 18 Å wide. The electrons' smearing of 0.4 eV, with which the phonons were calculated, can hide a weak charge-density wave. For the sums over the Fermi surface, the phonons and their coupling were interpolated onto a much denser mesh.", "By the Boltzmann equation, phonons give a perfect crystal 40.1 μΩ cm at 300 K, as the inverse of its mean conductivity. It is 26.9 in the plane of a and b, and 2750 along c.", "Carriers, in r²SCAN: a plasma energy of 2.05 eV, 0.25 states per eV per atom at the Fermi level, and a root mean square speed of 0.33 × 10⁶ m/s. The plasma energy is a root mean square over directions. It is 2.50 in the plane of a and b, and 0.211 along c.", "Scattering: λ = 0.18, and λ_tr = 0.17 with each collision counted by how much it turns the current. Half of λ_tr comes from phonons under 29.5 meV. The lifetime, by Drude's formula, is 29.1 fs.", "In μΩ cm, the resistivity is 1207 λ_tr over the square of the plasma energy in eV, times 0.85 for how fully 300 K excites the phonons, and times 0.99 for the rest: the current favours the states that scatter least, and the bands change within kT of the Fermi level. With only the temperature and the phonons' excitation changed, as in Ziman's formula, it rises by 0.433% per K at 300 K, and falls to 2.81 μΩ cm at 77 K, where that formula errs high. Half of the resistivity at 77 K comes from phonons under 25.5 meV.", "The mean free path, weighted by the current, is 9.93 nm. A square wire 8 nm wide along a, the best of three directions at right angles, would have 43.2 μΩ cm, if its walls scatter every electron diffusely. Wires in other directions may differ: in our two tests on cubic metals, they gave up to 7% more in NiAl, and about twice as much in ReO₃.", "By Drude's formula, the resistivity is scaled from the plasma energy on the Fermi surface's mesh to the converged one. The mean free path isn't scaled, and its change with the mesh isn't given. With an eighth of the points on the mesh for the Fermi surface, the resistivity comes out within 1%, and the wire's differs by under 1%. The full mesh's density of states is within 3% of the converged one. These numbers are from the run at 18, 35 and 142 Å. At q = (0, 0, 1.5) and q = (0.5, 0, 0.5) in the reciprocal axes of the cell that is given, where a distortion would double the primitive cell, the phonons are merely interpolated, so an instability there could be missed. The usual correction of the interpolated phonons, from a finer mesh of k-points, couldn't be had, so they are interpolated plainly, which can put λ a fifth or more off.", "The remaining notes are on the crystal's structure and ground state.", "Another structure of this formula, one from Alexandria in space group P-3m1, lies 17 meV per atom below the crystal."]}, "run_times": {"this_property": ["r²SCAN single point (5 atoms, 121 k-points): 3 s on 4 vCPUs (AMD EPYC 9R45).", "r²SCAN relaxation, 2 runs (5 atoms): 9 s (578 k-points, 5 steps) and 12 s (1,323 k-points, 2 steps) on 4 vCPUs (Intel Xeon).", "r²SCAN DFPT electron–phonon coupling with its ground state, Boltzmann resistivity and Eliashberg equations (5 atoms, 432 k-points, 16-point q-mesh, 16,000-point fine k- and q-mesh): 12 min on 16 vCPUs (Intel Xeon).", "r²SCAN DFPT electron–phonon coupling with its ground state, Boltzmann resistivity and Eliashberg equations, 3 runs (5 atoms): from 9.1 min (392 k-points, 49-point q-mesh, 25,088-point fine k- and q-mesh) to 24 min (512 k-points, 64-point q-mesh, 32,768-point fine k- and q-mesh) on 60 vCPUs (AMD EPYC), summing to 46 min.", "r²SCAN DFPT electron–phonon coupling with its ground state, Boltzmann resistivity and Eliashberg equations, completed despite an imaginary phonon (5 atoms, 800 k-points, 100-point q-mesh, 21,600-point fine k- and q-mesh): 48 min on 60 vCPUs (AMD EPYC).", "Together these used 97 vCPU-hours."]}}